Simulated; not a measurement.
{"formula": "Nb4WSi3", "space_group": "I4/mcm", "property": "relaxed structure and formation energy", "method": {"name": "r²SCAN", "program": "dft", "known_error": "On alloys and other crystals with few anions or none in our tests, it missed measured formation enthalpies by 0.05 eV per atom and volumes by 1.5% on average. Its competing phases and elements may have used any of our builds. Put on one zero, their energies agreed within 0.13 meV per atom in nine of ten, but about one magnetic run in fifty ended in another state."}, "notes": ["A learned potential took the relaxation's first steps, and DFT finished it. No distortion of lower symmetry was looked for, except any that an order of spins or orbitals brings, so the crystal may be unstable against one.", "The values with spin–orbit coupling rest on a further run, with no atom moved. All the others leave it out.", "The hull is built from a list of measured and predicted phases of these elements, in the same method. Most of those were relaxed by a learned potential and then loosely by DFT, which in a few left the potential's cell as it was.", "In our tests the cohesive energies of 22 transition metals missed by 0.4 eV per atom on average, and a compound carries its elements' errors in proportion.", "The states at the Fermi level are averaged over about 0.1 eV.", "A label such as Si1 counts that element's sites, in the structure's order.", "The formation energy is relative to bcc Nb, bcc W and diamond Si.", "Our list of phases has no other structure of this formula, so none was compared."], "values": {"formation_energy_eV_per_atom": -0.634, "energy_above_hull_meV_per_atom": 0, "cohesive_energy_eV_per_atom": 6.6, "band_gap_eV": 0.0, "states_at_fermi_level_per_eV_per_atom": 0.64, "unenhanced_sommerfeld_coefficient_mJ_per_K2_per_mol_of_atoms": 1.5, "density_g_per_cm3": 8.5, "volume_Å3_per_atom": 15.63, "magnetic_order": "none", "formation_energy_with_spin_orbit_eV_per_atom": -0.633, "band_gap_with_spin_orbit_eV": 0.0, "states_at_fermi_level_with_spin_orbit_per_eV_per_atom": 0.63, "dimensions_of_bonding": 3, "is_polar": false, "nearest_neighbours_Å": {"Si–Si": 2.53, "W–W": 2.53, "W–Si": 2.6, "Nb–Si": 2.65}, "neighbours": {"Nb": "6 Si (2 at 2.65, 2 at 2.66 and 2 at 2.91 Å), 7 Nb at 2.84 to 3.29 Å and 2 W at 3.15 Å", "W": "2 W at 2.53 Å, 4 Si at 2.60 Å and 8 Nb at 3.15 Å", "Si1": "2 Si at 2.53 Å and 8 Nb at 2.65 Å", "Si2": "2 W at 2.60 Å and 8 Nb (4 at 2.66 and 4 at 2.91 Å)"}, "lowest_mixture_of_other_formulas": [{"formula": "Nb5Si3", "space_group": "I4/mcm", "share_of_atoms": 0.667, "formation_energy_eV_per_atom": -0.738, "structure_is_from": "the Materials Project"}, {"formula": "Nb2W3Si3", "space_group": "I4/m", "share_of_atoms": 0.333, "formation_energy_eV_per_atom": -0.408, "structure_is_from": "our own calculations"}], "energy_above_that_mixture_meV_per_atom": -7}, "structure": {"cell": {"a": 9.948, "c": 5.053}, "sites": [["Nb", "16k", 0.0779, 0.2206, 0], ["W", "4b", 0, 0.5, 0.25], ["Si", "4a", 0, 0, 0.25], ["Si", "8h", 0.1617, 0.6617, 0]], "relaxed_in": "r²SCAN", "before_relaxation": {"source": "a calculated one, made by putting other elements into a structure from the Materials Project or the Crystallography Open Database and relaxing it with the learned potential PET-OMat", "space_group": "I4/mcm", "cell": {"a": 9.986, "c": 5.097}, "sites": [["Nb", "16k", 0.0774, 0.2207, 0], ["W", "4b", 0, 0.5, 0.25], ["Si", "4a", 0, 0, 0.25], ["Si", "8h", 0.1617, 0.6617, 0]]}}, "notes_on_the_results": {"notes": ["The relaxed crystal is itself among the listed phases, one from our own calculations.", "No lower state came from starting with parallel or opposed spins."]}, "run_times": {"relaxation_and_ground_state": ["The learned potential PET-MAD, first guess at the structure, which DFT may not use (16 atoms): 10 s on 4 vCPUs (AMD EPYC).", "r²SCAN single point, 6 runs (16 atoms): from 11 s (160 k-points, light settings) to 22 s (160 k-points, spin-polarised, light settings) on 4 vCPUs (AMD EPYC), summing to 1.8 min.", "r²SCAN single point, 5 runs (spin-polarised, light settings): from 9 s (16 atoms, 160 k-points) to 15 s (32 atoms, 80 k-points) on 16 vCPUs (AMD EPYC), summing to 61 s.", "r²SCAN relaxation (16 atoms, 160 k-points, 5 steps): 9 s on 16 vCPUs (AMD EPYC).", "r²SCAN single point with band energies (16 atoms, 180 k-points, bands at 129 k-points): 12 s on 16 vCPUs (AMD EPYC).", "r²SCAN single point with density of states (16 atoms, 81 k-points, 648-point k-mesh for the density of states): 9 s on 16 vCPUs (AMD EPYC).", "r²SCAN+SOC single point with density of states (16 atoms, 81 k-points, 648-point k-mesh for the density of states): 21 s on 16 vCPUs (AMD EPYC).", "Together these used 38 vCPU-minutes."]}}